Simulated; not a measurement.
{"formula": "WRu2P", "space_group": "P4/mmm", "property": "Bader charges", "method": {"name": "r²SCAN, with Bader's analysis of the density", "program": "our DFT code", "known_error": "In our tests on over 100 crystals, our DFT code's and VASP's mean charges of an element differed by 0.01 e in the median, and by about 0.3 e at most, in perchlorates, where our DFT code's match a calculation with all the electrons."}, "notes": ["A Bader charge is not an oxidation state: in a salt it's usually smaller, and in an alloy it also counts how the atoms share the space.", "Our own script averages the atoms' charges, and gives any maximum of the density on a bond between two like atoms of a non-metal or metalloid to those atoms.", "Electrons between the atoms, as in an electride, count as an atom's unless the density has a maximum there.", "The values leave out spin–orbit coupling."], "values": {"mean_charges_e": {"W": 0.6, "Ru": -0.26, "P": -0.08}, "mean_basin_volumes_Å3": {"W": 14.7, "Ru": 13.9, "P": 11.0}}, "structure": {"cell": {"a": 2.82, "c": 6.742}, "sites": [["W", "1a", 0, 0, 0], ["Ru", "2h", 0.5, 0.5, 0.2896], ["P", "1b", 0, 0, 0.5]], "relaxed_in": "r²SCAN", "starting_structure": "a calculated one from the Alexandria database"}, "ground_state": {"method": "r²SCAN", "program": "our DFT code", "energy_above_hull_meV_per_atom": 124, "magnetic_order": "none"}, "run_times": {"this_property": ["Our DFT code, r²SCAN single point with Bader charges (4 atoms, 3,888 k-points): 15 s on 4 vCPUs (AMD EPYC)."]}}